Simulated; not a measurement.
{"formula": "K3Ce2USe6", "space_group": "C2/m", "property": "electric field gradients and quadrupole couplings", "method": {"name": "r²SCAN+rVV10", "program": "dft", "known_error": "In our tests on 74 crystals, none a known magnet or with a U, 83 quadrupole couplings lay typically 10% from the measured ones, but small ones can be far off, and in four salts with nearly degenerate d orbitals Fe's Mössbauer splittings were mostly 1.6 to 3 times too large."}, "notes": ["The gradients are for atoms at rest. Vzz is the tensor's principal value of largest size. A coupling is the size of eQVzz/h, for the isotope's tabulated quadrupole moment Q (Stone, IAEA, INDC(NDS)-0833, 2021). A site's number counts its element's sites in the structure's order.", "Spin–orbit coupling is left out, which can move the gradients at and beside Ce and U. In our tests it moved some heavy elements' by next to nothing, and Bi's in Bi₂Se₃ by over half.", "The gradients are those of the magnetic state, whose order, uneven filling of the orbitals or slight distortion can give a site a gradient or an asymmetry that the structure's symmetry forbids. Where it makes a site's atoms differ, the largest is given. An NQR line leaves out the hyperfine field of that order, which would split it.", "The remaining notes are on the crystal's structure and ground state.", "r²SCAN leaves the 4f electron of trivalent Ce at the Fermi level, which can make an insulator a metal. A partly filled 4f shell has several states in r²SCAN, and a calculation can end in one that is up to 0.1 eV per atom above the lowest.", "A partly filled 5f shell has several states in r²SCAN, and a calculation can end in one that is up to 0.1 eV per atom above the lowest, with another gap and another ranking of the magnetic orders.", "The ground state's moments on uranium are the spins alone, without the orbital moments that spin–orbit coupling brings. The real moments on uranium, and their order, may be quite different, or they may vanish.", "r²SCAN puts the filled 5f levels of uranium too high and the empty ones too low, so the real gap may be much wider than r²SCAN's.", "r²SCAN+rVV10 can choose the wrong magnetic order, or give one to a crystal that really has none."], "caution": "The crystal's structure or ground state is in some doubt; see the notes after the results.", "structure": {"cell": {"a": 7.538, "b": 13.056, "c": 7.953, "beta": 108.42}, "sites": [["K", "2a", 0, 0, 0], ["K", "4g", 0, 0.3326, 0], ["Ce", "4h", 0, 0.1666, 0.5], ["U", "2d", 0, 0.5, 0.5], ["Se", "4i", 0.2406, 0, 0.7139], ["Se", "8j", 0.2366, 0.3346, 0.7137]], "relaxed_in": "r²SCAN+rVV10", "starting_structure": "a calculated one from the Alexandria database"}, "values": {"sites": {"K1": {"Vzz_1e21_V_per_m2": -1.03, "asymmetry": 0.11, "Vzz_axis": "at 47° to its shortest bond (to Se)", "isotope": "39K", "quadrupole_coupling_size_MHz": 1.5, "highest_NQR_line_MHz": 0.752}, "K2": {"Vzz_1e21_V_per_m2": -1.02, "asymmetry": 0.04, "Vzz_axis": "at 47° to its shortest bond (to Se)", "isotope": "39K", "quadrupole_coupling_size_MHz": 1.49, "highest_NQR_line_MHz": 0.745}, "Ce": {"Vzz_1e21_V_per_m2": null}, "U": {"Vzz_1e21_V_per_m2": null}, "Se1": {"Vzz_1e21_V_per_m2": 0.4, "asymmetry": 0.33}, "Se2": {"Vzz_1e21_V_per_m2": 0.4, "asymmetry": 0.4}}}, "ground_state": {"method": "r²SCAN+rVV10", "program": "dft", "energy_above_hull_meV_per_atom": 0, "magnetic_order": "ferromagnetic", "kind_of_order_is_decided_in_this_method": false}, "notes_on_the_results": {"notes": ["In 10²¹ V/m², Vzz comes out as +3.31 (asymmetry 0.00) at Ce and +3.98 (asymmetry 0.01) at U. That isn't given as a value, since the f shell may be partly filled, and this calculation can't be relied on for which of its orbitals are filled.", "The remaining notes are on the crystal's structure and ground state.", "The magnetic order is undecided, since the lowest states are too close to rank with confidence.", "The gap depends on the order: in r²SCAN+rVV10 and on the same k-points, another state, with opposed spins and no net moment, has a gap that is 0.09 eV wider."]}, "run_times": {"this_property": ["r²SCAN+rVV10 single point with electric field gradients (12 atoms, 160 k-points, spin-polarised): 8.1 min on 16 vCPUs (Intel Xeon)."]}}